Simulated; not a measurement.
{"formula": "Ru3GaAl2", "space_group": "Cmmm", "property": "Mössbauer parameters", "of": {"nucleus": "99Ru"}, "method": {"name": "r²SCAN", "program": "dft", "known_error": "In our tests its isomer shifts missed 11 measured ones by 0.06 mm/s on average, of a range of 1.9."}, "notes": ["The parameters are for atoms at rest. Velocities are for the γ ray of 89.4 keV. The coupling is eQVzz, for the excited level's tabulated quadrupole moment Q of +231 mb (Stone, IAEA, INDC(NDS)-0833, 2021). A site's number counts its element's sites in the structure's order.", "The isomer shift is against Ru metal, from the density at the nucleus by a straight line that is fitted to the measured shifts of 11 sites. Four of those are complex ions, which we calculated in salts of our own choice. We haven't compared this nucleus's calculated couplings with measured ones."], "structure": {"cell": {"a": 4.221, "b": 12.676, "c": 2.989}, "sites": [["Ru", "2a", 0, 0, 0], ["Ru", "4i", 0, 0.3343, 0], ["Ga", "2c", 0.5, 0, 0.5], ["Al", "4j", 0, 0.1686, 0.5]], "relaxed_in": "r²SCAN", "starting_structure": "a calculated one from the Alexandria database"}, "values": {"sites": {"Ru1": {"isomer_shift_mm_per_s": -0.47, "quadrupole_coupling_mm_per_s": -0.11, "Vzz_1e21_V_per_m2": -1.47, "asymmetry": 0.25, "Vzz_axis": "along b"}, "Ru2": {"isomer_shift_mm_per_s": -0.44, "quadrupole_coupling_mm_per_s": 0.04, "Vzz_1e21_V_per_m2": 0.54, "asymmetry": 0.69, "Vzz_axis": "along b"}}, "mean_isomer_shift_mm_per_s": -0.45}, "ground_state": {"method": "r²SCAN", "program": "dft", "energy_above_hull_meV_per_atom": 0, "magnetic_order": "none"}, "notes_on_the_results": {"notes": ["At Ru1, a coarser mesh of k-points changes the quadrupole coupling by 0.01 mm/s.", "By Löwdin's projections, Ru1's d orbitals hold 7.54 electrons, and dxy + dx²−y² − (dxz + dyz)/2 − dz² is −0.07, with z along the axis of Vzz; Ru2's d orbitals hold 7.59 electrons, and dxy + dx²−y² − (dxz + dyz)/2 − dz² is +0.03, with z along the axis of Vzz. These counts move charge from anions to cations, so they compare only between sites with like neighbours, and to about 0.03 electron. A positive imbalance makes Vzz more positive, but uneven p orbitals, which aren't counted, often outweigh it."]}, "run_times": {"this_property": ["r²SCAN single point with electric field gradients (6 atoms, 5,100 k-points): 13 s on 16 vCPUs (AMD EPYC).", "r²SCAN single point with electric field gradients (6 atoms, 2,304 k-points): 23 s on 4 vCPUs (AMD EPYC).", "r²SCAN single point (6 atoms, 1,080 k-points): 17 s on 4 vCPUs (AMD EPYC).", "Together these used 6.1 vCPU-minutes."]}}